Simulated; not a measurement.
{"material": "amorphous Ge₈₅Al₁₀La₅ oxide", "nominal_atomic_percent": {"Al": 3.42, "Ge": 29.06, "La": 1.71, "O": 65.81}, "how_its_cells_were_made": "The learned potential PET-MAD-S 1.6 cooled 6 melts of about 100 atoms (starting temperature 3200 to 3800 K) at 71 to 84 K/ps, with its pressure corrected to DFT's, to 45% of their starting temperature, and then to 300 K in a few ps. VASP, in r²SCAN+rVV10 without spin, then relaxed each glass's atoms and volume at 0 K. Springs kept the hot anions from pairing. So fast a quench leaves more disorder than a real glass has, and the composition may really crystallise or unmix.", "cell": "Number 6 of 6. One cell's values scatter about the glass's.", "atoms_in_the_cell": {"Al": 3, "Ge": 29, "La": 1, "O": 64}, "structure": {"method": "A learned potential's quench, last relaxed in r²SCAN+rVV10 by our DFT code.", "cubic_cell_side_angstrom": 11.43, "positions_angstrom": {"Al": [[8.45, 10.48, 0.2], [1.2, 1.09, 2.08], [10.3, 6.77, 7.8]], "Ge": [[6.73, 9.37, 5.45], [4.0, 11.15, 2.61], [8.88, 10.03, 3.17], [4.98, 5.35, 6.93], [0.06, 11.17, 11.06], [4.4, 8.09, 1.62], [4.79, 11.27, 7.13], [3.83, 2.76, 5.97], [0.92, 2.31, 6.57], [3.68, 9.3, 5.3], [7.33, 7.26, 0.3], [1.39, 8.32, 0.7], [0.06, 11.07, 4.72], [9.65, 5.12, 1.41], [0.4, 5.71, 10.59], [10.92, 7.49, 3.02], [2.91, 4.29, 10.99], [5.64, 5.38, 9.86], [3.17, 6.43, 4.3], [8.05, 4.95, 6.03], [6.74, 11.39, 9.38], [1.53, 1.88, 9.63], [0.73, 8.22, 5.84], [8.58, 9.29, 7.89], [2.17, 3.98, 2.51], [8.09, 3.26, 3.28], [10.58, 3.8, 8.73], [7.51, 3.06, 8.57], [5.07, 2.65, 3.01]], "La": [[8.79, 1.03, 6.2]], "O": [[3.06, 7.85, 0.52], [2.83, 0.58, 1.72], [2.85, 2.58, 10.56], [1.01, 0.24, 9.64], [1.14, 2.67, 2.85], [0.89, 9.94, 5.78], [7.97, 8.81, 0.14], [8.29, 4.69, 4.35], [11.06, 7.48, 4.75], [10.94, 5.53, 8.96], [3.8, 3.45, 2.11], [8.78, 11.04, 1.83], [9.9, 10.67, 10.67], [7.0, 6.38, 10.22], [1.89, 4.75, 0.94], [10.88, 3.18, 7.1], [7.15, 9.8, 8.78], [0.19, 3.0, 9.84], [0.35, 7.36, 11.09], [0.26, 1.14, 0.63], [6.32, 10.95, 6.23], [2.13, 3.04, 5.53], [5.06, 0.18, 8.81], [9.4, 7.97, 8.62], [0.62, 11.27, 3.16], [3.29, 10.45, 4.09], [1.03, 8.07, 2.4], [6.54, 5.79, 6.3], [5.22, 8.49, 5.23], [7.15, 0.1, 11.01], [4.54, 3.68, 7.27], [10.57, 4.84, 11.39], [9.57, 8.5, 2.63], [1.98, 2.01, 7.92], [5.21, 0.9, 3.07], [10.76, 5.84, 2.55], [2.03, 5.31, 3.68], [9.38, 5.65, 6.84], [4.82, 3.28, 4.64], [7.74, 3.35, 6.83], [2.45, 7.93, 5.17], [8.26, 6.14, 1.26], [4.11, 7.27, 3.15], [8.99, 3.55, 9.33], [6.21, 3.76, 9.41], [11.39, 1.09, 5.75], [4.5, 4.96, 11.12], [7.88, 8.53, 6.41], [4.02, 1.06, 6.19], [3.77, 5.79, 5.77], [9.24, 3.54, 1.99], [8.34, 1.84, 4.19], [7.29, 9.73, 3.85], [1.93, 5.24, 9.87], [5.75, 7.22, 1.04], [7.48, 1.31, 8.42], [4.81, 6.1, 8.49], [0.43, 7.43, 7.3], [4.77, 9.78, 1.82], [6.54, 3.35, 2.46], [9.43, 10.69, 7.4], [1.13, 9.96, 0.32], [3.66, 9.93, 6.93], [9.77, 10.65, 4.6]]}}, "density": {"method": "The volume that VASP's r²SCAN+rVV10 gave after the learned potential's quench.", "known_error": "It was 4% from the measured density (root mean square) in 45 oxide glasses and dense films.", "g_per_cm3": 3.73}, "thermal_conductivity": {"method": "Calculated by the harmonic theory of Allen and Feldman, in r²SCAN+rVV10 without spin, by our plane-wave PAW DFT code. That relaxed the cell's atoms again at its volume, to 0.003 eV/Å, and found its force constants by perturbation theory, at 500 eV and Γ. They were interpolated to 4×4×4 wavevectors, with the long-ranged forces of the Born charges. A mode's diffusivity sums its couplings to the others by the heat flux, and we gave that sum's delta function a Gaussian's standard deviation of 1.1 meV, which is four spacings of the lower half of the modes. The modes have Bose–Einstein statistics, and the structure is frozen at every temperature. Anharmonicity, the long free paths of sound waves, any electrons' heat and a film's interfaces are left out.", "known_error": "It usually reads low, and it failed its check on films. For about 55 bulk oxide glasses at room temperature, it gave a median 0.8 of the measured value, and 0.65 to 1.1 for eight in ten. About a quarter of those were measured as diffusivities, which we multiplied by our own heat capacities. For 19 oxide and nitride films the median was 0.8 too, but that range was 0.5 to 1.6, and it predicted the changes between one laboratory's films no better than assuming none. In–Zn and In–Ga–Zn oxides read 0.45 to 0.75, and no oxide of Hf or Zr could be checked. Other temperatures are nearly unchecked, and the cold values can be much lower still, as Si₃N₄'s was at 100 K.", "at_300_k_w_per_m_k": 0.614, "along_x_y_and_z_at_300_k_w_per_m_k": [0.656, 0.615, 0.571], "by_temperature_w_per_m_k": {"100 K": 0.388, "150 K": 0.488, "200 K": 0.547, "250 K": 0.586, "300 K": 0.614, "400 K": 0.652, "500 K": 0.674, "600 K": 0.689}}, "dielectric_response": {"method": "Perturbation theory in r²SCAN+rVV10 by our DFT code, on a shifted 2×2×2 mesh, with the ions' part from the harmonic modes at Γ. One soft mode can dominate that part in a cell.", "known_error": "These weren't themselves checked against measurements. In 356 oxide cells both constants were a median 2% above those of a method in VASP, whose static constant erred by about 25% against measured oxides. That one was 1.6 to 1.8 times too high for five of nine films with much La or Zr, and only 0.4 to 0.6 of the four highest measured constants, those of Nb₂O₅, SrTa₂O₆, LaLuO₃ and a bismuth borate.", "electronic_dielectric_constant": 2.7, "static_dielectric_constant": 6.68, "mean_born_charges_e": {"Al": 2.83, "Ge": 3.29, "La": 3.74, "O": -1.68}}, "run_times": ["r²SCAN+rVV10 relaxation, perturbation theory with a field and Allen–Feldman sums in our DFT code (97 atoms): 608 s on 16 vCPUs (AMD EPYC)."]}